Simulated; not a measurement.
{"formula": "Rb2MnCrS4", "space_group": "Fddd", "property": "effective masses", "method": {"name": "r²SCAN+rVV10 without spin–orbit coupling or phonons, as the bare bands' conductivity masses, averaged over each edge's carriers at 300 K", "program": "The DFT code and BoltzTraP2 26.3.1"}, "notes": ["A carrier's mass is the harmonic mean over directions.", "The distance to the next band is the least at one k-point, among the states within 0.1 eV of the edge.", "The masses are averaged over magnetic domains.", "The moments are held in their order, which a real crystal may have lost at 300 K. Another order, even of nearly the same energy, can halve or double a heavy mass.", "Values are capped at 50 mₑ. A heavier mass is only rough, and the interpolation's noise can make it far too light.", "The remaining notes are on the crystal's structure and ground state.", "Without a U, the gap in r²SCAN+rVV10 of a compound with moments on an open d shell can be several times too narrow.", "r²SCAN+rVV10 can choose the wrong magnetic order, or give one to a crystal that really has none."], "caution": "Some of these results are doubtful; see the notes after them.", "structure": {"origin_choice": 2, "cell": {"a": 5.649, "b": 13.296, "c": 23.068}, "sites": [["Rb", "16g", 0.125, 0.125, 0.446], ["Mn", "8a", 0.125, 0.125, 0.125], ["Cr", "8b", 0.125, 0.125, 0.625], ["S", "32h", 0.1002, 0.2795, 0.9287]], "relaxed_in": "r²SCAN+rVV10", "starting_structure": "a calculated one from the Alexandria database"}, "values": {"electron_mass_mₑ": "over 50", "electron_masses_by_direction_mₑ": {"along a": 48, "along c": "over 50", "along b": "over 50"}, "electron_density_of_states_mass_mₑ": 18, "effective_density_of_conduction_states_at_300_K_per_cm3": 1.9e+21, "distance_to_the_next_conduction_band_of_its_spin_eV": 0.0, "hole_mass_mₑ": 3.0, "hole_masses_by_direction_mₑ": {"along a": 1.6, "along c": 5.0, "along b": 6.7}, "hole_density_of_states_mass_mₑ": 2.7, "effective_density_of_valence_states_at_300_K_per_cm3": 1.1e+20, "distance_to_the_next_valence_band_of_its_spin_eV": 0.0}, "ground_state": {"method": "r²SCAN+rVV10", "program": "dft", "energy_above_hull_meV_per_atom": 49, "magnetic_order": "antiferromagnetic", "kind_of_order_is_decided_in_this_method": false}, "notes_on_the_results": {"notes": ["Electrons: 48.3 mₑ along a, 67 along c and 1500 along b, with a harmonic mean of 83. Their density-of-states mass, with all bands and valleys, is 17.8 mₑ. At the edge's own wavevector, the next band of its spin lies 0.02 eV higher. Among the states within 0.1 eV of the edge, that vertical distance falls to zero.", "The gap of these bands, 0.74 eV, is well under HSE06's, 1.90, but HSE06 can overstate the gaps of such compounds, so either may be the nearer.", "The magnetic cell is twice as large as the crystal's primitive cell. That folds the bands, so the next band can be the same one, brought from another wavevector.", "The remaining notes are on the crystal's structure and ground state.", "The magnetic order is undecided, since the lowest states are too close to rank with confidence."], "on_the_method": {"known_error": "We have no test on magnets or on bands as narrow as its electrons' and holes', whose masses depend strongly on the functional, and whose real carriers often hop as small polarons."}}, "run_times": {"this_property": ["r²SCAN+rVV10 single point with band energies, 7 runs (32 atoms, 60 k-points, spin-polarised): from 73 s (bands at 29 k-points) to 5.2 min (bands at 160 k-points) on 16 vCPUs (Intel Xeon), summing to 24 min.", "BoltzTraP2, band interpolation and Boltzmann transport (32 atoms, 22 bands, 170 irreducible k-points): 4 s on 4 vCPUs (AMD EPYC).", "Together these used 6.4 vCPU-hours."]}}